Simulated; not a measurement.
{"formula": "BaCuSb2", "space_group": "Cmcm", "property": "orbital make-up of the electronic states", "method": {"name": "r²SCAN+rVV10, with Löwdin's projections of the states", "program": "our DFT code", "known_error": "In our tests on 61 crystals, our DFT code and VASP agreed within 0.05 eV on a centre and 1 point on a share nine times in ten, but another choice of orbitals often changes a share by 10 to 60% of itself, and typically moves a centre by 0.1 eV, or by 0.3 for an early metal's d and 0.7 for a metal's p."}, "notes": ["Our DFT code projects the states on free atoms' orbitals, made orthogonal by Löwdin's method, and our own script averages over energy, so counts and shares are approximate.", "A shell's centre is the mean energy of the middle 80% of its filled states, over all its element's atoms, and its marks are the means around their 10% and 90% points. Its count includes its share of the bonds, so a formally empty shell has one too.", "Energies are from the Fermi level, and states are counted down to −12 eV, or −17 for Ba 5p, Sb 5s and Sb 5p. A shell may have gaps between its marks, so its centre is a mean and needn't be a level. Weight in a distant band can pull a mark far out, and the centre too.", "Densities of states are of both spins, and are converged to about 5%, except beside narrow peaks and in dips. Those at the Fermi level are averaged over about 0.1 eV, so beside a steep edge they take in its tail.", "The rest of the states lies in shells that aren't named, such as most elements' outer s, or in no orbital, as between the atoms. Most metals' empty p shells aren't projected on, so their neighbours' counts and shares take in part of that weight.", "The empty d shell of Ba is projected on for the shares, and not for the counts.", "The d shell of Ba is wide enough to take in part of the neighbours' states, so its weight at the Fermi level can be too high.", "These states are calculated without spin–orbit coupling, which would split Ba 5p and Sb 5p."], "structure": {"cell": {"a": 4.853, "b": 18.17, "c": 4.981}, "sites": [["Ba", "4c", 0, 0.1056, 0.25], ["Cu", "4c", 0, 0.3144, 0.25], ["Sb", "4c", 0, 0.459, 0.25], ["Sb", "4c", 0, 0.7493, 0.25]], "relaxed_in": "r²SCAN+rVV10", "starting_structure": "a calculated one from the Alexandria database"}, "values": {"filled_shells": {"Ba 5p": {"electrons_per_atom": 6.0, "centre_eV": -13.86, "lower_mark_eV": -14.1, "upper_mark_eV": -13.2}, "Cu 3d": {"electrons_per_atom": 9.8, "centre_eV": -3.2, "lower_mark_eV": -3.9, "upper_mark_eV": -2.2}, "Sb 5s": {"electrons_per_atom": 1.8, "centre_eV": -9.42, "lower_mark_eV": -11.1, "upper_mark_eV": -4.5}, "Sb 5p": {"electrons_per_atom": 4.0, "centre_eV": -2.9, "lower_mark_eV": -6.2, "upper_mark_eV": -0.7}}, "states_at_the_fermi_level_per_eV_per_atom": 0.28, "mean_states_per_eV_per_atom_in_ranges_from_the_fermi_level": {"−1.5 to 0 eV": 0.43, "−0.3 to 0 eV": 0.33, "0 to 0.3 eV": 0.28, "0 to 1.5 eV": 0.38}, "shares_at_the_fermi_level_percent": {"Sb 5p": 63, "Ba 5d": 14, "Cu 3d": 9, "Sb 5s": 7, "the rest": 6}, "states_at_the_fermi_level_per_eV_per_atom_of_its_element": {"Ba 5d": 0.16, "Cu 3d": 0.1, "Sb 5s": 0.04, "Sb 5p": 0.35}}, "ground_state": {"method": "r²SCAN+rVV10", "program": "our DFT code", "energy_above_hull_meV_per_atom": 12, "magnetic_order": "none"}, "notes_on_the_results": {"notes": ["Within 1.5 eV of the Fermi level the density of states, per eV and atom and averaged over about 0.1 eV, is highest (0.63) at the lower end of that range. Within 1.5 eV of the Fermi level it is lowest (0.28) at +0.25 eV."]}, "run_times": {"this_property": ["Our DFT code, r²SCAN+rVV10 single point with density of states, 2 runs (8 atoms, 448 k-points, 2,548-point k-mesh for the density of states): 47 to 48 s each on 16 vCPUs (AMD EPYC).", "Of these, the runs added for the analysis of the shells (methods run: r²SCAN+rVV10) used 13 vCPU-minutes.", "Of these, the runs added for the analysis of the Fermi level (methods run: r²SCAN+rVV10) used 13 vCPU-minutes.", "A calculation may also rest on runs that weren't added for it."]}}